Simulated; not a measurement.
{"formula": "CsTlUCl6", "space_group": "P-31c", "property": "magnetic ground state among collinear orders", "method": {"name": "r²SCAN+U (U = 1 eV on uranium)", "program": "dft", "known_error": "On oxides and halides of Ce and uranium we have tested it on only two measured magnets, which are too few to give its error."}, "notes": ["The moments are spins alone, and a site's is that within a sphere whose radius is about 0.4 of its atom's shortest bond.", "The values with spin–orbit coupling rest on a further run, with no atom moved and the spins started along c. All the others leave it out. A small change in an actinide's spin doesn't show that the coupling matters little.", "The moments on uranium are the spins alone, without the orbital moment, which opposes the spin and is usually as large or larger. The real moments on uranium, and their order, may be quite different, or they may vanish.", "In our tests on UO₂, CeO₂ and CeF₃, the gap in r²SCAN+U was about 1 to 3 eV too narrow (against the measured gaps in Chen and Kaltsoyannis, J. Phys. Chem. C 126, 11426, 2022; Lukens et al., Chemical Science, 2023; and Itoh et al., Journal of Luminescence, 2009).", "With spin–orbit coupling a gap in r²SCAN+U is usually too narrow, so it needn't be nearer the real one than the gap without."], "caution": "Some of these results are doubtful; see the notes after them.", "structure": {"cell": {"a": 8.242, "c": 11.183}, "sites": [["Cs", "2c", "1/3", "2/3", 0.25], ["Tl", "2b", 0, 0, 0], ["U", "2d", "2/3", "1/3", 0.25], ["Cl", "12i", 0.0799, 0.3965, 0.6145]], "relaxed_in": "r²SCAN+U (U = 1 eV on uranium)", "starting_structure": "a calculated one from the Alexandria database"}, "values": {"magnetic_order": "ferromagnetic", "kind_of_order_is_decided_in_this_method": false, "net_moment_μB_per_formula_unit": 2.0, "magnetisation_T": 0.071, "site_moments_μB": {"U": 1.89}, "with_spin_orbit": {"sizes_of_spin_moments_μB": {"U": 1.77}, "net_spin_moment_μB_per_formula_unit": 1.9}, "without_it_on_the_same_k_points": {"sizes_of_spin_moments_μB": {"U": 1.89}, "net_spin_moment_μB_per_formula_unit": 2.0}}, "ground_state": {"method": "r²SCAN+U", "program": "dft", "energy_above_hull_meV_per_atom": 42}, "notes_on_the_results": {"notes": ["The magnetic order is undecided, since the lowest states are too close to rank with confidence. One of them has opposed spins and no net moment, and the values are for another. The spins lie 7.3 Å or more apart and hardly couple, so they would be paramagnetic at all but the lowest temperatures.", "This is the lowest state found from six collinear starts. The gap depends on the order: in r²SCAN+U and on the same k-points, another state, with opposed spins and no net moment, has a gap that is 0.06 eV wider.", "The electrons with a U may settle in several states, and this is the lowest that a search found in this cell."]}}